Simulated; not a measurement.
{"formula": "LiMoSb2O8", "space_group": "Cmmm", "property": "Bader charges", "method": {"name": "r²SCAN+U (U = 2.7 eV on Mo), with Bader's analysis of the density", "program": "our DFT code", "known_error": "In our tests on over 100 crystals, our DFT code's and VASP's mean charges of an element differed by 0.01 e in the median, and by about 0.3 e at most, in perchlorates, where our DFT code's match a calculation with all the electrons."}, "notes": ["A Bader charge is not an oxidation state: in a salt it's usually smaller, and in an alloy it also counts how the atoms share the space.", "Our own script averages the atoms' charges, and gives any maximum of the density on a bond between two like atoms of a non-metal or metalloid to those atoms.", "The values leave out spin–orbit coupling.", "The remaining notes are on the crystal's structure and ground state.", "The gap in r²SCAN+U may be too narrow, but a U on Mo or W can also open a gap in a crystal that is really a metal.", "r²SCAN+U can choose the wrong magnetic order, or give one to a crystal that really has none.", "A U can give moments to a compound with one d electron that really has none, as it does the metal SrVO₃, and VO₂, whose ions really pair."], "values": {"mean_charges_e": {"Li": 0.91, "Mo": 2.74, "Sb": 3.09, "O": -1.23}, "mean_basin_volumes_Å3": {"Li": 3.1, "Mo": 9.3, "Sb": 9.1, "O": 13.1}}, "structure": {"cell": {"a": 6.593, "b": 6.71, "c": 6.121}, "sites": [["Li", "2a", 0, 0, 0], ["Mo", "2d", 0, 0, 0.5], ["Sb", "4l", 0, 0.5, 0.2435], ["O", "4i", 0, 0.3077, 0], ["O", "4j", 0, 0.3054, 0.5], ["O", "8o", 0.2036, 0, 0.2745]], "relaxed_in": "r²SCAN+U (U = 2.7 eV on Mo)", "starting_structure": "a calculated one from the Alexandria database"}, "ground_state": {"method": "r²SCAN+U", "program": "our DFT code", "energy_above_hull_meV_per_atom": 68, "magnetic_order": "antiferromagnetic"}, "run_times": {"this_property": ["Our DFT code, r²SCAN+U single point with Bader charges (24 atoms, 144 k-points, spin-polarised): 27 s on 16 vCPUs (Intel Xeon)."]}}